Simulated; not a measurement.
{"formula": "KV(SO4)2", "space_group": "C2/m", "property": "surface energy and band edges", "of": {"face": "(1 1 0)", "termination": "O, with S at 1.48 Å, O at 1.74 Å and 2 O at 2.04 Å beneath it as cut"}, "method": {"name": "r²SCAN+U (U = 1 eV on V) on a slab", "program": "dft"}, "notes": ["The cut isn't flat, but goes round some atoms.", "The cut breaks 10.5 K–O (2.85 to 3.14 Å) and 5.3 V–O (2.00 Å) bonds per nm², for the two new faces together.", "In the slab, the orbitals that have a U started from the crystal's own filling. The free atoms were slightly shaken. The outer ions' other fillings weren't searched, and one may lie lower.", "The slab is bare and stoichiometric. A learned potential (PET-OMat) chose its cut and starting positions, from which r²SCAN+U relaxed it.", "The remaining notes are on the crystal's structure and ground state.", "In our tests on oxides, the gap in r²SCAN with a U missed measured ones by 0.5 eV on average, and was about as often too wide as too narrow.", "r²SCAN+U can choose the wrong magnetic order, or give one to a crystal that really has none."], "caution": "Some of these results are doubtful; see the notes after them.", "values": {"surface_energy_J_per_m2": null, "ionisation_energy_eV": null, "electron_affinity_eV": null}, "structure": {"cell": {"a": 8.212, "b": 5.167, "c": 7.846, "beta": 94.23}, "sites": [["K", "2a", 0, 0, 0], ["V", "2c", 0, 0, 0.5], ["S", "4i", 0.3711, 0, 0.7011], ["O", "4i", 0.2421, 0, 0.5611], ["O", "4i", 0.3128, 0, 0.8705], ["O", "8j", 0.0225, 0.2673, 0.3186]], "relaxed_in": "r²SCAN+U (U = 1 eV on V)", "starting_structure": "a calculated one from the Materials Cloud three-dimensional crystals database, as copied in the data set Massive Atomic Diversity", "slab": {"atoms": 72, "thickness_A": 13.1, "surface_cell": {"a": 8.96, "b": 9.48, "gamma": 63.4}}}, "ground_state": {"method": "r²SCAN+U", "program": "dft", "energy_above_hull_meV_per_atom": 0, "magnetic_order": "antiferromagnetic", "kind_of_order_is_decided_in_this_method": false}, "notes_on_the_results": {"notes": ["The slab, or the cell that it's set against, may not have kept the crystal's state of spins and orbitals. So its figures are unreliable, and none is given as a value.", "The remaining notes are on the crystal's structure and ground state.", "The magnetic order is undecided, since the lowest states are too close to rank with confidence.", "The gap depends on the order: in r²SCAN+U and on the same k-points, another state, with a net moment of 2.0 μB per formula unit, has a gap that is 0.38 eV narrower."], "on_the_method": {"known_error": "None applies, since it gives no value."}}, "run_times": {"this_property": ["The learned potential PET-OMat, first guess at the structure, which DFT may not use (24 atoms): 10 s on 4 vCPUs (AMD EPYC).", "The learned potential PET-OMat, screening and relaxations of candidate slabs, 4 runs: from 2.2 min (at most 96 atoms, 1 face) to 17 min (at most 96 atoms, 11 faces) on 16 vCPUs (AMD EPYC), summing to 33 min.", "r²SCAN+U relaxation in a fixed cell, 7 runs (spin-polarised): from 50 s (24 atoms, 54 k-points, 6 steps) to 4.8 min (96 atoms, 4 k-points, cell with vacuum, 11 steps) on 16 vCPUs (AMD EPYC), summing to 21 min.", "r²SCAN+U single point, 8 runs (spin-polarised): from 14 s (24 atoms, 54 k-points) to 3.9 min (120 atoms, 9 k-points, cell with vacuum) on 16 vCPUs (AMD EPYC), summing to 9.6 min.", "r²SCAN+U single point with band energies, 2 runs (spin-polarised): 11 s (24 atoms, 32 k-points, bands at 1 k-point) and 6.8 min (120 atoms, 9 k-points, bands at 14 k-points, cell with vacuum) on 16 vCPUs.", "HSE06 single point (24 atoms, 32 k-points, spin-polarised): 74 s on 16 vCPUs (Intel Xeon).", "HSE06 single point (72 atoms, 4 k-points, spin-polarised, cell with vacuum): 95 min on 32 vCPUs (AMD EPYC).", "Together these used 70 vCPU-hours.", "These runs were for 3 cuts of its faces together."]}}